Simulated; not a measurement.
{"material": "A free film of brookite (Pbca) TiO2 with (210) faces, 4 layers of cations thick, at its crystal's own lattice, with 7 × (H2O taken up) on each face of the cell", "series": ["A free film of brookite (Pbca) TiO2 with (210) faces, 4 layers of cations thick, at its crystal's own lattice, with both faces ended alike. What changes is the ending.", "A free film of brookite (Pbca) TiO2 with (210) faces, 4 layers of cations thick, at its crystal's own lattice, with n × (H2O taken up) on each face of the cell. What changes is the number n."], "method": "Plane-wave PAW DFT in VASP 6.6.1, with static nuclei and a 600 eV cutoff, on a neutral periodic film of Ti32O78H28 with 14 Å of vacuum and a dipole correction. It was cut from the crystal's r²SCAN+rVV10 structure (indexed on a cell of 9.167, 5.441 and 5.123 Å at 90.0°, 90.0° and 90.0°), with a face of 5.123 × 14.229 Å at 90.0°. Energies are on a 2×1 k-mesh that is shifted off Γ. Levels are on a 2×2 one with Γ, which can miss a band's edge, and so are HSE06's energies, as differences from r²SCAN+rVV10's. One-shot HSE06 is HSE06's energy and levels on r²SCAN+rVV10's orbitals, without self-consistency. There is no vibrational energy, substrate or electrode. The learned potential PET-MAD, with an electrostatic term of ours, relaxed 1358 arrangements of a face on 2 cuts of the crystal, with the inside held, and then 64 whole films. With its steps, r²SCAN+rVV10 relaxed 6 structures, and this is the lowest that keeps the phase. The others ended +0.02, +0.03, +0.44, +0.63 and +0.76 eV from it. No larger cell was searched, and no other phase unless the film fell into it. Every atom was free, with no symmetry. The other functionals' values are single points on that structure and on its crystal's. By our own marks, a film keeps its phase if at most a twentieth of its middle layers' bonds break, as few are new, and as vectors they lie within 0.35 Å of the crystal's on average. A bond that moves by over 1.2 Å counts as broken.", "known_errors": ["r²SCAN+rVV10's adsorption energies of water, with no vibrations, against 10 heats measured on oxides' powders: 39% off on average (our mark is 25%), and 10 are too large in size; the changes between them are 59% off (mark 50%), and 26 of 33 go the right way. This missed our marks.", "r²SCAN+rVV10's adsorption energies of water and ammonia, with no vibrations, against 6 from thermal desorption off single faces of TiO2 and MgO: 24% off on average (our mark is 25%), and 5 are too large in size; the changes between them are 40% off (mark 50%), and 6 of 6 go the right way. This met our marks.", "r²SCAN+rVV10's surface energies with water, against 7 measured on powders: 62% off on average (our mark is 25%), and 0 are too large in size; the changes between them are 92% off (mark 50%), and 13 of 17 go the right way. This missed our marks.", "The crystals' ionisation energies in HSE06, one-shot or self-consistent, against 9 from photoemission on oxides and GaN: 7% off on average (our mark is 10%), and 3 are too large in size; the changes between them are 71% off (mark 50%), and 24 of 27 go the right way. This missed our marks.", "A search with twice the effort, from another seed, found a lower form, by over 0.02 J/m², in 3 of 34 films with an ending or moved ions that keep their phase. The largest gain was 0.09 J/m², or 8% of their mean surface energy.", "The records give the forms so found, but a film with no such start may have missed as much.", "With hydrogen on the faces, the levels depend on which of several nearly tied arrangements is lowest. In 33 of our first 94 watered films with several forms, those within 0.1 eV of each other differed by over 0.5 eV in the vacuum's step, and by up to 1.9 eV, or 30% of an ionisation energy.", "In PBEsol, Quantum ESPRESSO's energies for each area differ from VASP's by 1.1% on average, in 82 of our bare films.", "On average over the 83 of our bare TiO2 films that had both, one-shot HSE06 differs from self-consistent HSE06 by 1.2% in the energy for each area, -0.04 eV (-0.4%) in the ionisation energy and +0.40 eV (+10.1%) in the gap.", "All these functionals put the anatase, brookite and α-PbO₂-type crystals under rutile, but calorimetry has the first two 27 and 7 meV per cation over it (Ranade et al., 2002), so comparisons of TiO2's phases are biased against rutile."], "doubts": ["Some of these results are doubtful; see the notes after them."], "thickness_at_the_crystal's_density_nm": 1.4, "r²SCAN+rVV10_phase": "Of the 120 bonds that its middle has as cut, it has broken 0, and it has made 0 new. As vectors they lie 0.04 Å from the crystal's. The coordination there is 5.8. So it keeps its phase.", "energies": {"about": "The film's energy over that of its crystal and the gases, for the area of its two faces, so it's their mean. The cell takes up 14 H2O, as free molecules at 0 K.", "surface_energy_J_per_m2": {"r²SCAN+rVV10": -0.552, "r²SCAN": -0.558, "PBEsol": -0.683, "LDA": -1.032, "one-shot HSE06": -0.459}, "the_compound's_usual_phase": "rutile (P4₂/mnm)", "the_film's_energy_over_that_phase's_crystal_and_the_gases_meV_per_cation": {"r²SCAN+rVV10": -172.7, "r²SCAN": -187.4, "PBEsol": -236.2, "LDA": -325.0, "one-shot HSE06": -173.1}, "its_own_crystal's_part_of_that_meV_per_cation": {"r²SCAN+rVV10": -15.8, "r²SCAN": -28.7, "PBEsol": -41.9, "LDA": -31.7, "one-shot HSE06": -42.7}, "coverage": "9.60 × (H2O taken up) per nm²", "energy_of_the_change_from_the_bare_film_eV": {"for": "each (H2O taken up)", "r²SCAN+rVV10": -1.079, "r²SCAN": -0.951, "PBEsol": -0.957, "LDA": -1.298, "one-shot HSE06": -0.795, "methods_agree_on_the_sign": "yes"}}, "r²SCAN+rVV10_stress": {"about": "The film's stress beyond its crystal's, as the mean of its two faces. It's positive where a face would shrink, and x is along the cell's first axis.", "surface_stress_N_per_m": {"xx": 0.09, "yy": 0.44, "xy": 0.0}}, "levels_eV": {"the_top's_vacuum_over_the_bottom's": {"r²SCAN+rVV10": -0.02, "r²SCAN": -0.02, "PBEsol": -0.02, "LDA": -0.02}, "about_the_edges": "Against the vacuum beside each face. The film's own edges are its last filled and first empty levels, wherever in the film they lie. The crystal's edges are those of the bulk, placed by the mean potential at the middle layers' cations, so they leave out surface states and confinement.", "the_film's_own_edges": {"r²SCAN+rVV10": {"top": {"ionisation_energy": 6.79, "electron_affinity": 3.99}, "bottom": {"ionisation_energy": 6.81, "electron_affinity": 4.01}, "gap": 2.79}, "one-shot HSE06": {"top": {"ionisation_energy": 7.49, "electron_affinity": 3.15}, "bottom": {"ionisation_energy": 7.51, "electron_affinity": 3.17}, "gap": 4.33}}, "the_crystal's_edges": {"r²SCAN+rVV10": {"top": {"ionisation_energy": 6.74, "electron_affinity": 4.02}, "bottom": {"ionisation_energy": 6.76, "electron_affinity": 4.04}, "gap": 2.72}, "one-shot HSE06": {"top": {"ionisation_energy": 7.43, "electron_affinity": 3.2}, "bottom": {"ionisation_energy": 7.45, "electron_affinity": 3.22}, "gap": 4.23}}, "change_in_the_crystal's_ionisation_energy_from_the_bare_film_as_the_faces'_mean": {"r²SCAN+rVV10": -0.77, "one-shot HSE06": -0.77, "methods_agree_on_the_sign": "yes"}}, "r²SCAN+rVV10_structure": {"about": "Coordinations are Hoppe's effective ones, with their weighted bond lengths. An anion's charge is Bader's, with its hydrogens'. A face's anions are those down to 1.2 Å under its outer layer of cations.", "space_group_within_0.05_A": "P2_1", "its_cut_leaves_two_like_faces": true, "the_crystal": {"coordination": 5.8, "bond_A": 1.943, "bader_charge_e": 2.35, "anions": ["16 O on 3 cations at 1.96 Å, -1.18 e"]}, "layers_of_cations_from_the_top": {"coordination": [5.7, 5.8, 5.8, 5.7], "bond_A": [1.943, 1.944, 1.944, 1.943], "bader_charge_e": [2.35, 2.35, 2.35, 2.35]}, "spacings_between_them_A": [3.501, 3.501, 3.501], "their_changes_from_the_crystal's_percent": [-0.1, -0.1, -0.1], "each_face's_anions_and_any_foreign_ones_inside": {"top": ["2 O on 2 cations at 1.91 Å, -1.15 e", "11 O on 3 cations at 1.96 Å, -1.18 e", "2 OH on 1 cation at 1.89 Å, -0.59 e", "2 OH on 2 cations at 1.98 Å, -0.60 e", "3 OH2 on 0 cations, +0.01 e", "2 OH2 on 1 cation at 2.16 Å, +0.03 e"], "bottom": ["2 O on 2 cations at 1.91 Å, -1.15 e", "11 O on 3 cations at 1.96 Å, -1.18 e", "2 OH on 1 cation at 1.89 Å, -0.59 e", "2 OH on 2 cations at 1.98 Å, -0.60 e", "3 OH2 on 0 cations, +0.01 e", "2 OH2 on 1 cation at 2.16 Å, +0.03 e"]}, "cell_A": [[5.123, 0.0, 0.0], [0.0, 14.229, 0.0], [0.0, 0.0, 33.2]], "fractional_positions": {"O": "0.8973 0.5803 0.7886; 0.9406 0.2180 0.7619; 0.5823 0.7165 0.7612; 0.2624 0.1043 0.7285; 0.5656 0.8883 0.7279; 0.9316 0.3900 0.7279; 0.2413 0.6004 0.7273; 0.4566 0.4366 0.6945; 0.0458 0.9365 0.6944; 0.6700 0.1999 0.6929; 0.8313 0.6989 0.6926; 0.1722 0.2576 0.6748; 0.3296 0.7575 0.6745; 0.5352 0.0146 0.6672; 0.9666 0.5143 0.6663; 0.0365 0.0970 0.6496; 0.4646 0.5968 0.6495; 0.8134 0.3539 0.6438; 0.6888 0.8541 0.6437; 0.1875 0.9104 0.6226; 0.3154 0.4099 0.6224; 0.5323 0.1788 0.6222; 0.9697 0.6786 0.6217; 0.0374 0.2276 0.5898; 0.4653 0.7276 0.5896; 0.8197 0.9916 0.5876; 0.6827 0.4917 0.5875; 0.3180 0.0511 0.5667; 0.1845 0.5511 0.5666; 0.5373 0.3081 0.5602; 0.9655 0.8082 0.5602; 0.4646 0.8894 0.5448; 0.0381 0.3893 0.5448; 0.6851 0.1467 0.5395; 0.8174 0.6468 0.5392; 0.1848 0.2051 0.5180; 0.3177 0.7054 0.5178; 0.9657 0.9705 0.5155; 0.5368 0.4704 0.5155; 0.0368 0.5194 0.4844; 0.4656 0.0194 0.4844; 0.8178 0.2845 0.4821; 0.6848 0.7847 0.4819; 0.3174 0.3430 0.4607; 0.1851 0.8432 0.4604; 0.5381 0.6005 0.4551; 0.9644 0.1004 0.4551; 0.4655 0.1816 0.4398; 0.0372 0.6817 0.4397; 0.6845 0.4387 0.4333; 0.8179 0.9387 0.4332; 0.1826 0.4981 0.4124; 0.3195 0.9982 0.4123; 0.9652 0.2621 0.4103; 0.5373 0.7622 0.4101; 0.4696 0.3111 0.3781; 0.0322 0.8109 0.3778; 0.8153 0.5798 0.3775; 0.6875 0.0793 0.3773; 0.1887 0.1356 0.3562; 0.3132 0.6358 0.3561; 0.9643 0.3929 0.3504; 0.5364 0.8927 0.3503; 0.4664 0.4753 0.3335; 0.0351 0.9750 0.3327; 0.8295 0.2321 0.3254; 0.6720 0.7321 0.3251; 0.3310 0.2908 0.3073; 0.1697 0.7898 0.3070; 0.5457 0.0532 0.3055; 0.9564 0.5531 0.3054; 0.7412 0.3893 0.2726; 0.4313 0.5997 0.2720; 0.0656 0.1013 0.2720; 0.7622 0.8854 0.2714; 0.0822 0.2732 0.2386; 0.4400 0.7719 0.2381; 0.3966 0.4098 0.2114", "H": "0.8790 0.1950 0.7874; 0.8242 0.5184 0.7860; 0.6913 0.6728 0.7771; 0.0250 0.5838 0.7664; 0.0779 0.1727 0.7517; 0.4369 0.6769 0.7514; 0.5710 0.8288 0.7432; 0.9362 0.3295 0.7423; 0.1898 0.0410 0.7288; 0.3375 0.5412 0.7245; 0.7478 0.9048 0.7216; 0.7480 0.4013 0.7200; 0.7472 0.1988 0.7199; 0.7453 0.7040 0.7194; 0.2450 0.2858 0.2805; 0.2469 0.7909 0.2800; 0.2477 0.5885 0.2799; 0.2478 0.0849 0.2783; 0.8376 0.4485 0.2754; 0.6895 0.9487 0.2712; 0.4359 0.6603 0.2576; 0.0710 0.1609 0.2567; 0.9366 0.3127 0.2485; 0.5776 0.8171 0.2482; 0.5246 0.4061 0.2335; 0.1910 0.3171 0.2227; 0.3234 0.4717 0.2142; 0.3786 0.7949 0.2126", "Ti": "0.3551 0.1352 0.6753; 0.1445 0.6363 0.6741; 0.3452 0.8908 0.6730; 0.1571 0.3908 0.6724; 0.8640 0.9774 0.6445; 0.6391 0.4775 0.6442; 0.8603 0.2261 0.6408; 0.6421 0.7266 0.6407; 0.3636 0.1803 0.5705; 0.1402 0.6805 0.5699; 0.1349 0.9278 0.5668; 0.3676 0.4274 0.5664; 0.8646 0.2708 0.5372; 0.6388 0.7714 0.5371; 0.8606 0.5178 0.5367; 0.6422 0.0175 0.5367; 0.1421 0.9724 0.4632; 0.3606 0.4721 0.4632; 0.1388 0.2185 0.4629; 0.3645 0.7191 0.4627; 0.8676 0.5625 0.4335; 0.6348 0.0620 0.4331; 0.6402 0.3093 0.4299; 0.8635 0.8096 0.4294; 0.1420 0.2631 0.3592; 0.3601 0.7636 0.3591; 0.1390 0.5121 0.3557; 0.3639 0.0123 0.3554; 0.6569 0.5988 0.3275; 0.8451 0.0988 0.3269; 0.6444 0.3533 0.3258; 0.8549 0.8544 0.3246"}}, "notes_on_the_results": {"doubts": ["Some of its molecules are on no cation, and can turn at little cost, so its levels and the vacuum's step are those of just one of many nearly tied arrangements."]}, "run_times": ["a crystal's r²SCAN+rVV10 relaxation in VASP, with steps from PET-MAD (24 atoms): 976 s on 16 vCPUs (Intel Xeon).", "a search of the faces with the learned potential PET-MAD, 7 runs (96 to 138 atoms): 244 to 1,435 s each on 16 vCPUs (AMD EPYC, Intel Xeon).", "a film's r²SCAN+rVV10 relaxation in VASP, with steps from PET-MAD, 22 runs (96 to 138 atoms): 1,003 to 3,933 s each on 32 vCPUs (AMD EPYC, Intel Xeon).", "relaxations with the learned potential PET-MAD, 3 runs (96 to 138 atoms): 29 to 106 s each on 8 vCPUs (AMD EPYC, Intel Xeon).", "a film's single points in VASP, in r²SCAN+rVV10, r²SCAN, PBEsol and the LDA, with Bader's charges by critic2, 2 runs (96 to 138 atoms): 2,722 to 5,382 s each on 32 vCPUs (AMD EPYC).", "a film's one-shot HSE06 single point in VASP, after one in r²SCAN+rVV10, 2 runs (96 to 138 atoms): 4,021 to 7,600 s each on 32 vCPUs (AMD EPYC, Intel Xeon).", "a crystal's single points in VASP, in r²SCAN+rVV10, r²SCAN, PBEsol and the LDA, with Bader's charges by critic2, 2 runs (24 atoms): 640 to 696 s each on 16 vCPUs (AMD EPYC).", "a crystal's one-shot HSE06 single point in VASP, after one in r²SCAN+rVV10, 2 runs (24 atoms): 318 to 1,116 s each on 16 vCPUs (AMD EPYC, Intel Xeon).", "a crystal's r²SCAN+rVV10 relaxation in VASP, with steps from PET-MAD (6 atoms): 218 s on 8 vCPUs (AMD EPYC).", "a crystal's single points in VASP, in r²SCAN+rVV10, r²SCAN, PBEsol and the LDA, with Bader's charges by critic2 (6 atoms): 170 s on 8 vCPUs (AMD EPYC).", "a crystal's one-shot HSE06 single point in VASP, after one in r²SCAN+rVV10 (6 atoms): 351 s on 8 vCPUs (AMD EPYC).", "a molecule's r²SCAN+rVV10 relaxation in VASP, and its single points in the other functionals (3 atoms): 457 s on 16 vCPUs (AMD EPYC)."]}